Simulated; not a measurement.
{"material": "amorphous SiO₂/largely crystalline HfO₂ with an oxide layer of 75% Pb and 25% Sm", "family": "dipole layers between amorphous silica and largely crystalline hafnia", "design": {"dopant": "Pb", "codopant": "Sm", "share": 25}, "added_cations_1e14_per_cm2": {"Pb": 5.44, "Sm": 1.81}, "method": "Learned potentials made this structure. NEP89 quenched the two films, and PET-MAD relaxed them, and then, with every mass set to 25 u, melted the middle of the stack at 5000 K, held it at 3200 K for 4.5 ps, cooled it to 1400 K in 9 ps and then to 100 K, and relaxed it. r²SCAN in our DFT code at 500 eV (PAW, Γ point, dipole correction) then relaxed it for up to 12 steps, towards 0.12 eV/Å. Atoms tagged 0 stayed where the potentials put them, and those tagged 2 moved as one body. The undoped stacks' and crystalline oxides' values were calculated beforehand in our DFT code, with the same PAW files. A threshold shift is the vacuum step of a blank, which is the same stack with a layer of HfO₂, less this stack's. The learned potential is poor for open 4f shells, so it melted Y in place of Sm, and only the DFT relaxation tells the two apart. There Sm is trivalent, with its 4f electrons held in the core, so their levels are left out of the gap.", "check_against_measurements": "This method missed its check: for six elements, differences between mean shifts were 0.32 V off, where 0.25 was allowed and predicting no change gives 0.44. That supports a large change's direction, and not its size. The other quantities are unchecked. No measured shift was compared for Pb. No measured shift was compared for Sm.", "limits": "There is no silicon channel, gate metal or fixed charge, and the layer was put at the interface by hand. The potentials have no explicit long-range electrostatics. PET-MAD's energies favour large dipoles more than r²SCAN's do, so it probably exaggerates differences between layers. The slab's free faces can set its gap. The melt's height is fixed by an assumed volume for each oxide, which the added thickness mostly repeats.", "note": "This is one small glass. Its step scatters from glass to glass by 0.6 to 1.2 V, depending on the layer, so only the mean of many is a prediction. A state's shares are as our DFT code divides it among the atoms, and another division would give other shares.", "caution": "Some of these results are doubtful; see the notes after them.", "zero_of_the_shifts": "The blank only adds HfO₂ to HfO₂, which should shift nothing, yet its vacuum step lies 0.26 ± 0.05 V from that of the stack with no layer, for an unknown cause. So the zero of these shifts is unsure by about that much, and those from the blank were mostly more negative than the measured ones.", "threshold_shift_of_all_cells_V": {"mean": -0.701, "standard_error": 0.072, "cells": 126, "mean_from_the_stack_with_no_layer": -0.436}, "r2SCAN": {"vacuum_step_hafnia_less_silica_eV": -0.986, "slab_gap_eV": 3.859, "highest_filled_state_shares": {"O": 0.95, "Si": 0.0, "Hf": 0.04, "Sm": 0.0, "Pb": 0.0}, "lowest_empty_state_shares": {"O": 0.4, "Si": 0.02, "Hf": 0.04, "Sm": 0.0, "Pb": 0.53}, "threshold_shift_V": -0.92, "largest_force_left_eV_per_angstrom": 0.12, "dopants": {"Pb": {"effective_coordination_number": 3.86, "oxygen_bond_angstrom": 2.416, "share_of_its_oxygens_on_Si": 0.71, "share_of_its_oxygens_on_Hf": 0.38}, "Sm": {"effective_coordination_number": 5.56, "oxygen_bond_angstrom": 2.332, "share_of_its_oxygens_on_Si": 0.3, "share_of_its_oxygens_on_Hf": 0.8}}, "Si_O_Si_bridges": 42, "oxygens_on_one_Si": 13, "O_O_bonds": 0}, "structure_from_the_learned_potentials": {"cell_angstrom": [10.5, 10.5, 30.0], "elements": "O O O O O Si O Si O O O O Si O Si O Si O Si O O O O Si O Si Si Si O Si O O O Si O Si Si O Si Si O O Si O O Si O Si O O O O O O O Si Si O O O O Si O O O O O O Si O O Si O Hf O O O O Hf Hf O O Hf O O Hf O O Hf O Hf O O O O O Hf O Hf O O O O O O O Hf O O O Hf Hf Hf O O Hf O Hf Hf O O O Hf Hf Hf O O O O O O Hf Hf Hf O O Hf O O O O O O Hf Sm Pb O O O O Pb Pb O Pb O Sm O O O Pb Pb", "tags": "00010111010101100110000000010110111000000010110111001100010111111011110112222121121122112121222212112222122121122112121222111122211211121111121211111111111111111", "positions_angstrom": [[1.98, 3.914, 8.12], [7.871, 2.614, 8.238], [5.545, 5.747, 6.742], [4.605, 7.872, 10.255], [4.013, 0.08, 6.161], [2.452, 2.994, 11.917], [2.884, 7.725, 12.198], [0.15, 4.932, 13.012], [9.98, 6.447, 5.36], [7.651, 3.006, 12.643], [4.756, 4.007, 8.509], [9.584, 1.078, 12.998], [0.583, 4.335, 8.849], [6.776, 9.243, 10.461], [3.869, 8.71, 11.44], [0.914, 9.46, 9.099], [7.845, 2.907, 6.623], [1.144, 3.8, 12.404], [3.212, 0.932, 9.925], [8.814, 4.104, 6.101], [8.344, 1.584, 5.787], [6.611, 7.559, 8.419], [1.002, 4.284, 5.706], [5.262, 9.753, 6.778], [1.362, 9.98, 6.585], [8.335, 0.04, 6.309], [10.143, 5.045, 6.2], [7.54, 4.344, 11.651], [5.351, 8.254, 6.154], [1.756, 7.487, 13.367], [2.042, 1.776, 10.795], [2.798, 0.661, 8.413], [6.892, 5.717, 12.28], [6.573, 9.436, 12.084], [4.569, 1.8, 10.001], [9.176, 7.733, 5.998], [5.084, 4.227, 6.94], [10.095, 8.07, 7.295], [2.203, 3.553, 6.532], [0.196, 9.522, 7.65], [6.27, 3.27, 6.372], [4.989, 9.603, 8.365], [8.258, 1.544, 12.249], [9.394, 0.018, 7.565], [8.604, 1.649, 10.624], [4.759, 3.453, 10.065], [2.123, 1.965, 6.227], [0.228, 2.068, 16.735], [7.311, 8.258, 12.918], [3.122, 2.351, 13.226], [6.756, 10.362, 6.649], [8.835, 9.25, 5.38], [9.256, 2.661, 16.386], [4.992, 9.33, 12.437], [10.26, 2.956, 9.022], [2.582, 0.539, 6.814], [6.294, 7.138, 6.871], [3.147, 10.028, 10.781], [7.734, 7.048, 6.19], [5.611, 6.573, 14.334], [8.327, 4.297, 10.171], [7.054, 6.753, 13.58], [6.063, 3.828, 10.9], [0.66, 6.478, 12.632], [3.473, 3.907, 11.005], [10.331, 5.324, 7.803], [8.278, 6.379, 14.506], [0.793, 5.21, 10.15], [8.746, 2.851, 9.538], [6.89, 3.242, 18.501], [3.7, 4.014, 6.123], [5.771, 8.572, 9.367], [8.715, 7.961, 21.048], [1.777, 7.416, 23.112], [5.275, 0.733, 24.64], [0.027, 1.046, 22.814], [5.274, 3.54, 24.578], [2.332, 6.627, 14.619], [8.778, 2.166, 23.107], [3.458, 3.681, 20.496], [9.238, 10.302, 20.163], [1.775, 0.733, 24.635], [1.312, 6.302, 18.756], [3.917, 2.805, 18.743], [5.279, 8.793, 24.586], [5.278, 7.417, 23.117], [10.418, 7.886, 18.708], [5.264, 10.124, 20.869], [3.528, 10.082, 24.212], [1.357, 10.298, 20.484], [0.029, 10.084, 24.21], [0.172, 4.81, 14.628], [3.527, 1.047, 22.82], [8.778, 5.98, 24.637], [5.272, 5.979, 24.64], [7.031, 8.825, 22.635], [5.246, 3.7, 17.283], [0.027, 6.299, 22.818], [0.15, 1.448, 20.277], [4.998, 7.486, 20.83], [1.776, 5.98, 24.633], [3.527, 6.3, 22.817], [1.773, 3.54, 24.573], [7.026, 6.301, 22.825], [6.923, 8.312, 19.14], [3.52, 3.57, 22.623], [0.024, 4.829, 24.202], [5.286, 2.273, 20.928], [0.027, 8.82, 22.632], [3.774, 4.316, 15.89], [1.815, 5.07, 15.94], [3.523, 4.83, 24.204], [5.276, 2.165, 23.111], [2.605, 6.481, 17.332], [7.752, 5.296, 20.156], [7.028, 10.083, 24.216], [5.218, 4.76, 20.455], [1.776, 2.165, 23.104], [7.275, 9.609, 20.644], [1.78, 8.791, 24.581], [8.776, 3.541, 24.576], [0.022, 3.571, 22.619], [0.059, 8.782, 20.562], [4.963, 1.007, 19.172], [8.542, 8.228, 17.958], [5.429, 1.519, 17.139], [7.025, 3.574, 22.625], [7.027, 1.051, 22.826], [8.779, 8.792, 24.589], [6.602, 3.864, 15.795], [0.169, 1.768, 18.349], [7.025, 4.83, 24.209], [7.1, 3.473, 20.478], [3.623, 8.963, 20.524], [6.939, 0.586, 19.218], [8.782, 0.734, 24.637], [6.182, 6.305, 19.595], [1.835, 2.362, 20.978], [2.12, 4.954, 19.864], [1.51, 3.014, 16.318], [3.76, 9.932, 18.814], [3.536, 8.823, 22.63], [7.115, 0.396, 12.482], [8.778, 7.419, 23.118], [7.601, 1.384, 17.298], [0.503, 10.319, 11.12], [8.02, 6.547, 17.306], [1.126, 8.94, 13.626], [8.327, 9.804, 16.828], [8.812, 2.353, 20.938], [5.158, 4.248, 13.977], [2.811, 1.346, 15.257], [5.333, 5.723, 17.867], [9.719, 9.86, 14.611], [0.583, 0.726, 15.849], [8.702, 4.917, 16.044], [0.305, 5.311, 17.326], [9.228, 4.936, 12.263], [1.853, 7.647, 20.658], [9.762, 6.6, 10.573], [4.6, 7.289, 16.345]]}, "structure_after_r2SCAN": {"cell_angstrom": [10.5, 10.5, 30.0], "elements": "O O O O O Si O Si O O O O Si O Si O Si O Si O O O O Si O Si Si Si O Si O O O Si O Si Si O Si Si O O Si O O Si O Si O O O O O O O Si Si O O O O Si O O O O O O Si O O Si O Hf O O O O Hf Hf O O Hf O O Hf O O Hf O Hf O O O O O Hf O Hf O O O O O O O Hf O O O Hf Hf Hf O O Hf O Hf Hf O O O Hf Hf Hf O O O O O O Hf Hf Hf O O Hf O O O O O O Hf Sm Pb O O O O Pb Pb O Pb O Sm O O O Pb Pb", "tags": "00010111010101100110000000010110111000000010110111001100010111111011110112222121121122112121222212112222122121122112121222111122211211121111121211111111111111111", "positions_angstrom": [[1.98, 3.914, 8.12], [7.871, 2.614, 8.238], [5.545, 5.747, 6.742], [4.67, 7.891, 10.269], [4.013, 0.08, 6.161], [2.496, 3.084, 11.912], [2.942, 7.766, 12.163], [0.15, 5.048, 12.856], [9.98, 6.447, 5.36], [7.594, 3.232, 12.673], [4.756, 4.007, 8.509], [9.371, 1.213, 13.169], [0.583, 4.335, 8.849], [6.765, 9.422, 10.368], [3.891, 8.769, 11.391], [0.914, 9.46, 9.099], [7.845, 2.907, 6.623], [1.158, 3.867, 12.37], [3.223, 0.977, 9.924], [8.814, 4.104, 6.101], [8.344, 1.584, 5.787], [6.611, 7.559, 8.419], [1.002, 4.284, 5.706], [5.262, 9.753, 6.778], [1.362, 9.98, 6.585], [8.335, 0.04, 6.309], [10.143, 5.045, 6.2], [7.574, 4.5, 11.555], [5.351, 8.254, 6.154], [1.595, 7.718, 13.08], [2.102, 1.835, 10.828], [2.798, 0.661, 8.413], [6.965, 5.964, 12.002], [6.543, 9.658, 11.98], [4.59, 1.838, 9.998], [9.176, 7.733, 5.998], [5.084, 4.227, 6.94], [10.095, 8.07, 7.295], [2.203, 3.553, 6.532], [0.196, 9.522, 7.65], [6.27, 3.27, 6.372], [4.989, 9.603, 8.365], [8.147, 1.745, 12.304], [9.394, 0.018, 7.565], [8.579, 1.827, 10.704], [4.778, 3.489, 10.061], [2.123, 1.965, 6.227], [0.104, 2.547, 16.62], [7.402, 8.533, 12.75], [3.228, 2.566, 13.242], [6.756, 10.362, 6.649], [8.835, 9.25, 5.38], [9.151, 3.115, 16.158], [4.993, 9.429, 12.386], [10.26, 2.956, 9.022], [2.582, 0.539, 6.814], [6.294, 7.138, 6.871], [3.16, 10.058, 10.726], [7.734, 7.048, 6.19], [5.708, 6.807, 14.077], [8.294, 4.408, 10.037], [7.126, 7.0, 13.3], [6.078, 3.909, 10.875], [0.651, 6.564, 12.384], [3.491, 3.99, 10.964], [10.331, 5.324, 7.803], [8.415, 6.625, 14.12], [0.796, 5.243, 10.117], [8.733, 2.929, 9.528], [6.414, 3.69, 18.375], [3.7, 4.014, 6.123], [5.795, 8.602, 9.352], [8.302, 8.675, 20.816], [1.362, 8.218, 22.883], [4.859, 1.535, 24.411], [-0.389, 1.849, 22.585], [4.858, 4.342, 24.349], [2.002, 7.153, 14.538], [8.362, 2.968, 22.878], [3.051, 4.409, 20.276], [8.829, 11.032, 19.984], [1.359, 1.536, 24.406], [0.992, 7.032, 18.541], [3.581, 3.598, 18.503], [4.863, 9.596, 24.357], [4.863, 8.22, 22.888], [10.012, 8.575, 18.448], [4.89, 10.908, 20.604], [3.112, 10.884, 23.983], [0.979, 10.996, 20.346], [-0.387, 10.886, 23.981], [0.142, 5.08, 14.474], [3.111, 1.85, 22.591], [8.362, 6.783, 24.408], [4.857, 6.782, 24.411], [6.616, 9.628, 22.406], [4.924, 4.371, 17.094], [-0.389, 7.102, 22.589], [-0.244, 2.157, 20.138], [4.574, 8.322, 20.597], [1.36, 6.782, 24.404], [3.111, 7.103, 22.588], [1.358, 4.343, 24.344], [6.611, 7.103, 22.596], [6.578, 8.917, 18.834], [3.105, 4.372, 22.394], [-0.391, 5.632, 23.973], [4.894, 3.021, 20.704], [-0.389, 9.623, 22.403], [3.64, 5.095, 15.618], [1.604, 5.553, 15.843], [3.107, 5.632, 23.975], [4.86, 2.968, 22.882], [2.357, 7.063, 17.197], [7.326, 6.029, 19.786], [6.613, 10.886, 23.987], [4.802, 5.516, 20.305], [1.36, 2.967, 22.875], [6.866, 10.267, 20.333], [1.365, 9.594, 24.352], [8.36, 4.344, 24.347], [-0.394, 4.374, 22.39], [-0.365, 9.49, 20.318], [4.662, 1.767, 18.946], [8.162, 8.883, 17.611], [4.867, 2.199, 16.776], [6.609, 4.377, 22.396], [6.612, 1.853, 22.597], [8.363, 9.595, 24.36], [6.435, 4.211, 15.699], [-0.055, 2.425, 18.24], [6.61, 5.633, 23.98], [6.699, 4.239, 20.282], [3.148, 9.832, 20.308], [6.54, 1.087, 18.766], [8.366, 1.536, 24.408], [5.701, 7.044, 19.41], [1.443, 3.115, 20.762], [1.737, 5.715, 19.717], [1.432, 3.474, 16.242], [3.305, 10.828, 18.613], [3.12, 9.626, 22.401], [6.937, 0.654, 12.397], [8.363, 8.222, 22.888], [7.196, 2.03, 16.795], [0.353, 10.485, 11.039], [7.758, 7.296, 16.762], [0.89, 9.156, 12.945], [8.006, 10.42, 16.397], [8.395, 3.119, 20.712], [5.105, 4.527, 13.74], [2.827, 1.659, 15.392], [5.121, 6.364, 17.626], [9.77, 10.117, 14.704], [0.482, 1.128, 15.906], [8.566, 5.395, 15.886], [0.057, 5.874, 17.164], [9.241, 4.968, 12.104], [1.456, 8.406, 20.412], [9.769, 6.703, 10.351], [4.342, 7.636, 15.827]]}, "notes_on_the_results": {"known_limit": "Where our DFT code holds a lanthanide's 4f shell in the core, it uses pslibrary's PAW files with an added f projector. That projector was set by agreement with VASP, so a repeat in VASP isn't wholly independent. "}, "run_times": ["melt and quench of 2 cells with the learned potential PET-MAD, 64 runs (161 atoms): 2,015 to 6,331 s each on 4 vCPUs (AMD EPYC, Intel Xeon).", "r²SCAN relaxation in our DFT code, 127 runs (161 atoms): 126 to 974 s each on 16 vCPUs (AMD EPYC, Intel Xeon).", "HSE06 single point in our DFT code, 4 runs (161 atoms): 677 to 1,255 s each on 16 vCPUs (AMD EPYC, Intel Xeon)."]}